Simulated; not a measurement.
{"material": "amorphous Ge₂₉Sb₁₂Se₃₇S₂₂", "family": "infrared chalcogenide glasses", "design": {"base": "Se", "second": "Ge", "second_percent": 29, "third": "S", "third_percent": 22, "fourth": "Sb", "fourth_percent": 12}, "nominal_atomic_percent": {"Ge": 29.0, "S": 22.0, "Sb": 12.0, "Se": 37.0}, "method": "One cell of this glass, which learned potentials quenched from the melt and DFT then relaxed. One cell's values scatter about the glass's. The melts were cooled under a load, which was chosen to bring six trial glasses near their measured densities. So fast a quench leaves more disorder than a real glass has, and the composition may really crystallise or unmix. VASP then calculated the cells in r²SCAN+rVV10 at one k-point, without spin. A learned potential proposes how the ions follow a strain or a field, and directions in which it slides are pinned. That can leave one cell's modulus a fifth too high. The moduli are Voigt's averages, an upper bound. Neighbours are counted within 0.4 Å of the sum of their covalent radii but not across four-membered rings, and their means are over the atoms. The mean bond length averages each kind of bond's median. The formation energy is from the elements' crystals and molecules, with no correction. The electrons' responses are plain r²SCAN's. The spectrum is of independent electrons on a finer mesh, with the empty bands raised by HSE06's shift. Tauc's line is fitted where α is 100,000 to 400,000 per cm. The index is at 1550 nm, from that spectrum alone. The index leaves out the defects' absorption, below the Tauc gap or under 0.25 eV in r²SCAN. A nearly gapless cell's index can be a fifth from the others'.", "check_against_measurements": {"summary": "Against measurements on chalcogenide films and glasses, this method's mean error, and its root-mean-square error in a change, were: density 3% low and 4% (32 cases, and 1 with no value); Young's modulus 14% low and 20% (32 cases); index 7% high and 11% (18 cases); dielectric constant κ 4% high and 24% (8 cases, and 2 with no value); Tauc gap 22% low and 29% (27 cases). Over amorphous materials of all sorts, they were 1% high and 2% for 50 bond lengths, and 1% high and 13% for 53 coordination numbers. Between like materials the Tauc gap did no better than predicting no change. There were too few cases to judge dielectric constant κ. No formation energy or thermal conductivity was compared.", "properties": {"density": {"bar": "met", "least_change_taken_as_resolved": "10%"}, "Young's modulus": {"bar": "missed, with an error in a change of 20%, against a bar of 13% and 44% for predicting no change", "least_change_taken_as_resolved": "22%"}, "refractive index": {"bar": "missed, with an error in a change of 11%, against a bar of 3.5% and 22% for predicting no change", "least_change_taken_as_resolved": "13%"}, "mean bond length": {"bar": "missed, with an error in a change of 2.7% among films, against a bar of 2% and 22% for predicting no change", "least_change_taken_as_resolved": "4%"}, "mean coordination number": {"bar": "missed, with an error in a change of 13% (15% among films), against a bar of 10% and 69% for predicting no change", "least_change_taken_as_resolved": "17%"}}, "failed": {"Tauc gap, between like materials": "an error in a change of 29%, against a bar of 9% and 24% for predicting no change"}}, "atoms_in_the_cell": {"Ge": 29, "S": 22, "Sb": 12, "Se": 37}, "density_g_per_cm3": 4.193, "youngs_modulus_gpa": 20.593, "mean_coordination": 2.76, "mean_bond_length_angstrom": 2.418, "formation_energy_ev_per_atom": -0.209, "bulk_modulus_gpa": 16.409, "shear_modulus_gpa": 7.977, "failures": [], "structure_from_the_learned_potential": {"cubic_cell_side_angstrom": 14.099, "positions_angstrom": {"Ge": [[12.205, 3.512, 5.651], [4.801, 6.529, 9.539], [10.168, 11.992, 7.217], [0.149, 11.71, 0.176], [5.796, 9.348, 4.085], [5.379, 10.0, 8.887], [12.418, 0.293, 13.388], [9.367, 1.994, 0.7], [4.025, 2.985, 10.257], [0.93, 4.77, 4.352], [7.441, 6.686, 11.898], [6.204, 2.13, 3.076], [9.148, 2.258, 4.565], [6.81, 2.312, 10.858], [10.23, 8.87, 13.845], [1.334, 13.764, 0.649], [0.543, 9.157, 1.864], [8.071, 10.963, 1.769], [0.348, 8.218, 5.683], [9.689, 5.503, 0.349], [7.914, 10.797, 10.75], [12.952, 10.597, 7.844], [12.441, 6.529, 12.507], [13.124, 1.808, 2.648], [1.015, 6.85, 0.739], [2.4, 9.633, 3.444], [8.302, 5.616, 9.845], [1.33, 4.887, 11.964], [2.677, 1.652, 3.234]], "S": [[4.014, 8.023, 3.055], [0.302, 1.333, 13.642], [10.271, 7.396, 1.411], [1.577, 10.099, 13.914], [5.612, 2.019, 8.987], [12.139, 8.759, 12.698], [9.997, 10.93, 0.533], [12.862, 4.732, 3.876], [13.269, 10.978, 2.02], [5.327, 3.649, 11.915], [13.432, 4.276, 7.347], [10.122, 3.946, 1.847], [1.787, 9.939, 5.571], [8.095, 1.039, 2.595], [5.331, 7.305, 11.55], [10.506, 5.459, 12.375], [8.396, 13.849, 9.376], [1.044, 0.065, 2.905], [2.493, 1.521, 10.876], [3.461, 13.716, 0.013], [6.935, 3.656, 4.616], [6.606, 7.146, 5.253]], "Sb": [[4.616, 5.909, 4.333], [2.919, 2.998, 0.907], [10.049, 0.51, 7.672], [7.221, 5.845, 3.234], [10.893, 9.894, 3.924], [11.407, 4.328, 8.79], [1.246, 1.847, 8.704], [4.114, 13.236, 9.369], [9.346, 13.585, 11.618], [0.897, 12.392, 7.733], [8.083, 10.508, 6.211], [4.334, 11.377, 0.54]], "Se": [[10.246, 6.699, 9.042], [8.045, 0.682, 6.092], [12.074, 11.566, 5.646], [2.127, 11.587, 9.829], [10.088, 4.135, 6.472], [6.876, 8.944, 1.887], [3.787, 8.312, 8.36], [13.716, 6.153, 10.6], [12.267, 1.246, 4.971], [7.387, 5.4, 13.892], [6.529, 5.536, 8.285], [13.532, 0.041, 8.994], [11.007, 10.903, 9.194], [11.138, 1.505, 11.84], [1.767, 6.327, 5.927], [2.554, 6.749, 13.085], [7.129, 0.596, 12.447], [2.89, 4.975, 9.541], [7.648, 9.213, 8.809], [1.925, 2.813, 5.201], [11.362, 0.294, 1.489], [8.871, 3.351, 10.393], [6.677, 12.59, 0.771], [12.769, 12.213, 12.519], [13.144, 8.042, 3.748], [4.673, 0.585, 3.999], [8.149, 8.871, 12.601], [9.711, 8.529, 5.731], [8.863, 11.894, 3.831], [5.457, 3.106, 1.073], [5.109, 11.784, 7.372], [3.02, 0.518, 7.359], [3.756, 11.539, 3.108], [13.362, 5.31, 0.226], [13.242, 8.241, 7.687], [5.44, 10.905, 11.087], [2.183, 5.232, 2.319]]}}, "structure_relaxed_by_dft": {"cubic_cell_side_angstrom": 14.177, "positions_angstrom": {"Ge": [[12.218, 3.594, 6.098], [4.847, 6.562, 9.517], [10.229, 12.03, 7.271], [0.131, 11.874, 0.368], [5.624, 9.332, 4.12], [5.466, 10.028, 8.901], [12.402, 0.341, 13.572], [9.316, 1.905, 0.773], [3.966, 3.078, 10.165], [0.705, 5.381, 3.689], [7.369, 6.751, 11.988], [6.424, 2.041, 3.091], [9.272, 2.321, 4.743], [6.744, 2.285, 10.919], [10.204, 8.851, 13.965], [1.324, 13.934, 0.649], [0.089, 9.132, 1.924], [8.067, 10.988, 1.815], [0.522, 8.232, 5.841], [9.599, 5.458, 0.412], [8.001, 10.816, 10.767], [13.023, 10.651, 7.927], [12.497, 6.505, 12.755], [13.533, 2.319, 3.348], [1.514, 7.083, 0.62], [2.177, 9.661, 3.304], [8.324, 5.619, 10.024], [1.324, 5.095, 12.177], [2.877, 1.74, 3.024]], "S": [[3.941, 8.103, 2.888], [0.243, 1.402, 13.734], [10.29, 7.345, 1.432], [1.664, 10.397, 14.004], [5.599, 2.054, 8.99], [12.111, 8.735, 12.801], [10.071, 10.882, 0.662], [12.609, 4.581, 4.132], [13.461, 11.343, 2.35], [5.197, 3.584, 11.948], [13.434, 4.59, 7.699], [9.953, 3.936, 1.934], [1.917, 9.955, 5.549], [8.333, 0.924, 2.796], [5.215, 7.205, 11.625], [10.619, 5.314, 12.61], [8.45, 13.859, 9.469], [1.361, 0.07, 2.884], [2.274, 1.715, 10.615], [3.426, 13.753, 14.06], [7.078, 3.632, 4.635], [6.232, 7.128, 5.304]], "Sb": [[4.455, 5.843, 3.898], [3.386, 2.796, 0.6], [10.143, 0.481, 7.821], [7.315, 5.918, 3.418], [10.979, 9.902, 3.953], [11.61, 4.417, 9.334], [1.262, 1.854, 8.322], [4.099, 13.267, 9.353], [9.33, 13.595, 11.753], [0.896, 12.42, 7.73], [8.166, 10.556, 6.177], [4.109, 11.38, 0.41]], "Se": [[10.291, 6.696, 9.282], [8.177, 0.626, 6.198], [12.144, 11.599, 5.726], [2.123, 11.621, 9.84], [10.068, 3.889, 6.958], [6.985, 8.917, 2.049], [3.899, 8.359, 8.301], [13.561, 6.019, 10.692], [12.664, 1.338, 5.502], [7.299, 5.488, 13.988], [6.657, 5.595, 8.356], [13.672, 0.05, 8.989], [11.046, 10.888, 9.252], [11.155, 1.357, 11.82], [1.696, 6.202, 5.831], [1.883, 7.439, 12.429], [7.028, 0.482, 12.429], [2.967, 5.058, 9.322], [7.716, 9.22, 8.833], [1.653, 3.087, 4.583], [11.281, 0.432, 1.465], [8.821, 3.373, 10.7], [6.727, 12.6, 0.84], [12.797, 12.303, 12.781], [13.187, 8.024, 4.016], [4.76, 0.77, 4.148], [8.126, 8.927, 12.706], [9.751, 8.547, 5.771], [9.009, 11.898, 3.879], [5.934, 2.647, 0.9], [5.154, 11.816, 7.393], [3.066, 0.346, 7.217], [3.734, 11.468, 3.003], [13.803, 5.404, 0.228], [13.529, 8.337, 7.887], [5.503, 10.934, 11.093], [3.27, 5.273, 1.276]]}}, "run_times": ["melt and quench on a learned NEP in LAMMPS, and an anneal on PET-MAD-S 1.6, 6 runs (100 atoms): 859 to 1,328 s each on 4 vCPUs (AMD EPYC).", "r²SCAN+rVV10 relaxation in VASP, 6 runs (100 atoms): 826 to 1,660 s each on 16 vCPUs (AMD EPYC, Intel Xeon).", "r²SCAN response to a field in VASP, 4 runs (100 atoms): 1,009 to 3,182 s each on 16 vCPUs (AMD EPYC, Intel Xeon).", "r²SCAN+rVV10 force constants in VASP, 4 runs (100 atoms): 381 to 852 s each on 16 vCPUs (AMD EPYC, Intel Xeon).", "r²SCAN+rVV10 elastic constants in VASP, 6 runs (100 atoms): 584 to 1,120 s each on 16 vCPUs (AMD EPYC, Intel Xeon).", "HSE06 levels in VASP, 4 runs (100 atoms): 148 to 245 s each on 16 vCPUs (AMD EPYC, Intel Xeon).", "r²SCAN optical spectrum in VASP, 4 runs (100 atoms): 430 to 660 s each on 16 vCPUs (AMD EPYC, Intel Xeon)."]}